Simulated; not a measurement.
{"formula": "ZrPd5Zn", "space_group": "P4/mmm", "property": "relaxed structure and formation energy", "method": {"name": "r²SCAN", "program": "dft", "known_error": "On alloys and other crystals with few anions or none in our tests, it missed measured formation enthalpies by 0.05 eV per atom and volumes by 1.5% on average. Its competing phases and elements may have used any of our builds. Put on one zero, their energies agreed within 0.13 meV per atom in nine of ten, but about one magnetic run in fifty ended in another state."}, "notes": ["A learned potential took the relaxation's first steps, and DFT finished it. No distortion of lower symmetry was looked for, except any that an order of spins or orbitals brings, so the crystal may be unstable against one.", "The hull is built from a list of measured and predicted phases of these elements, in the same method. Most of those were relaxed by a learned potential and then loosely by DFT, which in a few left the potential's cell as it was.", "In our tests the cohesive energies of 22 transition metals missed by 0.4 eV per atom on average, and a compound carries its elements' errors in proportion.", "The states at the Fermi level are averaged over about 0.1 eV.", "A label such as Pd1 counts that element's sites, in the structure's order.", "The formation energy is relative to ω-Zr (lower in r²SCAN than its usual form), fcc Pd (ferromagnetic in r²SCAN, unlike the real metal; the moments lower that metal by about 10 meV per Pd atom) and hcp Zn.", "Our list of phases has no other structure of this formula, so none was compared."], "values": {"formation_energy_eV_per_atom": -0.608, "energy_above_hull_meV_per_atom": 83, "cohesive_energy_eV_per_atom": 4.56, "band_gap_eV": 0.0, "states_at_fermi_level_per_eV_per_atom": 0.36, "unenhanced_sommerfeld_coefficient_mJ_per_K2_per_mol_of_atoms": 0.84, "density_g_per_cm3": 10.12, "volume_Å3_per_atom": 16.15, "magnetic_order": "none", "dimensions_of_bonding": 3, "is_polar": false, "nearest_neighbours_Å": {"Pd–Zn": 2.53, "Pd–Pd": 2.8, "Zr–Pd": 2.8}, "neighbours": {"Zr": "12 Pd (8 at 2.80 and 4 at 2.86 Å) [cuboctahedron]", "Pd1": "8 Pd at 2.80 Å and 4 Zr at 2.86 Å [cuboctahedron]", "Pd2": "2 Zn at 2.53 Å (106° apart), 2 Zr at 2.80 Å and 7 Pd (2 at 2.80, 4 at 2.86 and 1 at 3.05 Å)", "Zn": "8 Pd at 2.53 Å [cube]"}, "lowest_mixture_of_other_formulas": [{"formula": "Zr3Pd12Zn", "space_group": "P4/mmm", "share_of_atoms": 0.571, "formation_energy_eV_per_atom": -0.741, "structure_is_from": "Alexandria"}, {"formula": "Pd5Zn3", "space_group": "Pbam", "share_of_atoms": 0.286, "formation_energy_eV_per_atom": -0.512, "structure_is_by_analogy": true}, {"formula": "ZrPd3", "space_group": "P6_3/mmc", "share_of_atoms": 0.143, "formation_energy_eV_per_atom": -0.847, "structure_is_from": "the Materials Project"}], "energy_above_that_mixture_meV_per_atom": 83}, "structure": {"cell": {"a": 4.038, "c": 6.93}, "sites": [["Zr", "1a", 0, 0, 0], ["Pd", "1c", 0.5, 0.5, 0], ["Pd", "4i", 0, 0.5, 0.2799], ["Zn", "1d", 0.5, 0.5, 0.5]], "relaxed_in": "r²SCAN", "before_relaxation": {"source": "a calculated one from the Alexandria database", "space_group": "P4/mmm", "cell": {"a": 4.098, "c": 6.93}, "sites": [["Zr", "1a", 0, 0, 0], ["Pd", "1c", 0.5, 0.5, 0], ["Pd", "4i", 0, 0.5, 0.2798], ["Zn", "1d", 0.5, 0.5, 0.5]]}}, "notes_on_the_results": {"notes": ["No lower state came from starting with parallel or opposed spins."]}, "run_times": {"relaxation_and_ground_state": ["The learned potential PET-MAD, first guess at the structure, which DFT may not use (7 atoms): 12 s on 4 vCPUs (AMD EPYC).", "r²SCAN single point, 11 runs: from 4 s (7 atoms, 294 k-points, light settings) to 46 s (14 atoms, 144 k-points, spin-polarised, light settings) on 4 vCPUs, summing to 3.6 min.", "r²SCAN relaxation (7 atoms, 384 k-points, 7 steps): 30 s on 4 vCPUs (Intel Xeon).", "r²SCAN single point with band energies (7 atoms, 384 k-points, bands at 193 k-points): 16 s on 4 vCPUs (Intel Xeon).", "Together these used 18 vCPU-minutes."]}}